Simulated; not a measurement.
{"material": "Pb on GaN(10-10)", "family": "contacts to nitride semiconductors", "design": {"semiconductor": "GaN", "face": "(10-10)", "contact": "Pb"}, "name": "Pb on GaN(10-10)", "semiconductor": "GaN", "semiconductor_face": "(10-10)", "contact": "Pb", "contact_structure": "fcc", "contact_space_group": "Fm-3m", "spin": "none, so any magnetic order is left out", "terminating_element": null, "segregated_element": null, "method": "Periodic cells of alternating semiconductor and contact, each with two interfaces and its own orientation of the contact, which takes the strain. The learned potential PET-MAD chose each cell's endings and arrangement. Our DFT code then relaxed all but the semiconductor's middle in r²SCAN (PAW, 480 eV). A barrier joins r²SCAN's Fermi level to the bulk's HSE06 band edges through the electrostatic potential in that middle, with spin–orbit coupling in the valence edge. It and the interface energy are means of the cell's two interfaces. The interface energy is against the bulk semiconductor and the strained contact, whose strain energy is the learned potential's, at the chemical potentials given, which are in the middle of any range that is left free, and against the pure element for any added atoms. That with no reservoir has each cell at the potentials that favour it least, of those that the two crystals allow. A relaxation has settled once its forces are under 0.12 eV/Å and the next step promises under 0.03 eV, or once they are under 0.35 eV/Å and two steps have gained under 0.03 eV.", "check_against_measurements": {"summary": "This method failed its comparison with measurements on such contacts. Against published electron barriers of 13 contacts on GaN and AlN, it was 1.16 eV off (root mean square), though studies of n-type and p-type layers differ by more than that among themselves. Within one study, the difference between two contacts was 1.00 eV off, which is worse than the 0.42 eV of predicting none. AlGaN₂, BN, most compounds and interface energies are unchecked. That comparison came before the search was made to favour stoichiometric faces, and a rerun of most of its cases was still worse than predicting none. The calculated gaps of GaN and AlN are 3.15 and 5.61 eV, against a measured 3.43 (Liu et al., MRS Proceedings) and 6.02 (Physical Review B 82, 075208, 2010). So these values are this method's, and aren't known to be a real contact's.", "properties": {}}, "notes": ["every interface is clean and at 0 K; the search lets the outer 3 to 4 Å of each crystal mix, which for a reactive metal can take up most or all of the contact, as that may be only 11 Å thick", "the search is short and can miss the lowest arrangement, and the barriers have no image lowering or band bending", "the k-mesh is shifted to leave out the zone's centre, so states at a band's very edge aren't sampled; a negative barrier means that the Fermi level lies in the band, and its size is rough", "VASP supplied the band edges' small steps from the k-mesh to the true extrema, and the spin–orbit shift", "in choosing the cells, any more or less N than a stoichiometric face has was priced at whichever end of the semiconductor's range of chemical potentials favours it least"], "electron_barrier_eV": 1.12, "hole_barrier_eV": 2.03, "hse06_band_gap_eV": 3.15, "interface_energy_J_per_m2": 1.46, "interface_energy_with_no_reservoir_J_per_m2": 1.46, "values_are": "means over the cells", "cells_without_a_result": 0, "barrier_standard_error_eV": 0.19, "barrier_standard_error_is": "from the 0.27 eV by which such a contact's cells usually scatter", "chemical_potentials_against_the_elements_eV": {"Ga": -0.65, "N": -0.65, "Pb": 0.0}, "cells": [{"contact_face": "(111)", "contact_strains_percent": [4.2, -2.0], "area_angstrom2": 33.1, "formula": "Ga32N32Pb15", "electron_barrier_eV": 1.03, "hole_barrier_eV": 2.12, "interface_energy_J_per_m2": 1.4, "k_mesh": [6, 6, 1], "largest_force_eV_per_angstrom": 0.077, "relaxation_settled": true, "thickest_mixed_layer_angstrom": 0.0, "contact_atoms": 15, "contact_atoms_over_3.6_angstrom_from_the_semiconductors": 9, "structure_from_the_learned_potential": {"lattice_angstrom": [[3.188, 5.194, 0.0], [-3.188, 5.194, 0.0], [1.869, -2.507, 36.897]], "species": ["Pb", "Pb", "Pb", "Pb", "Pb", "Pb", "Ga", "N", "N", "Ga", "N", "N", "Ga", "Ga", "Ga", "Ga", "N", "N", "N", "N", "Ga", "Ga", "Ga", "N", "Ga", "N", "Ga", "N", "Ga", "N", "Ga", "N", "Ga", "N", "Ga", "N", "Ga", "N", "Ga", "N", "Ga", "N", "Ga", "N", "Ga", "N", "Ga", "N", "Ga", "N", "Ga", "N", "Ga", "N", "Ga", "Ga", "N", "N", "N", "N", "Ga", "Ga", "Ga", "Ga", "N", "N", "Ga", "N", "N", "Ga", "Pb", "Pb", "Pb", "Pb", "Pb", "Pb", "Pb", "Pb", "Pb"], "cartesian_positions_angstrom": [[-0.424, 7.063, -15.632], [-0.478, 3.58, -15.599], [-0.507, 0.141, -15.575], [-1.65, 5.424, -12.964], [1.584, 3.5, -12.497], [1.58, 7.281, -12.262], [-1.594, 5.107, -10.093], [-1.593, 3.186, -10.087], [1.594, 3.286, -10.07], [1.594, 5.194, -10.008], [0.027, 0.643, -9.203], [-0.029, 5.838, -9.204], [-0.017, 7.794, -9.209], [0.018, 2.599, -9.209], [0.007, 10.375, -7.33], [-0.007, 5.181, -7.33], [-0.001, 8.423, -7.357], [0.001, 3.229, -7.357], [1.594, 5.83, -6.446], [-1.595, 5.833, -6.434], [1.594, 7.788, -6.438], [-1.594, 7.792, -6.432], [1.594, 5.194, -4.591], [1.594, 3.238, -4.601], [-1.594, 5.191, -4.586], [-1.594, 3.235, -4.604], [0.0, 2.599, -3.682], [0.0, 0.642, -3.682], [0.0, 7.792, -3.682], [0.0, 5.836, -3.682], [0.0, 0.002, -1.841], [0.0, 8.433, -1.841], [0.0, 5.196, -1.841], [0.0, 3.239, -1.841], [1.594, 2.599, -0.92], [-1.594, 5.836, -0.92], [-1.594, 2.599, -0.92], [1.594, 5.836, -0.92], [-1.594, 5.196, 0.92], [-1.594, 3.239, 0.92], [1.594, 5.196, 0.92], [1.594, 3.239, 0.92], [0.0, 7.792, 1.841], [0.0, 5.836, 1.841], [0.0, 2.599, 1.841], [0.0, 0.642, 1.841], [0.0, 5.196, 3.682], [0.0, 3.239, 3.682], [0.0, 0.002, 3.682], [0.0, 8.433, 3.682], [-1.594, 2.596, 4.587], [1.594, 5.834, 4.603], [1.595, 2.599, 4.592], [-1.595, 5.838, 4.6], [-1.594, 5.202, 6.431], [1.594, 5.198, 6.438], [-1.594, 3.244, 6.434], [1.595, 3.241, 6.447], [0.001, 0.642, 7.355], [-0.002, 5.835, 7.355], [-0.007, 2.594, 7.331], [0.009, 7.788, 7.331], [0.016, 10.404, 9.206], [-0.018, 5.21, 9.208], [-0.029, 3.254, 9.202], [0.029, 8.448, 9.203], [-1.596, 7.807, 10.006], [-1.596, 5.897, 10.07], [1.592, 5.798, 10.086], [1.594, 7.722, 10.101], [1.649, 4.705, 12.258], [-1.545, 6.118, 12.489], [-1.426, 2.856, 12.962], [0.611, 2.804, 15.601], [0.572, 6.244, 15.598], [-2.66, 4.53, 15.651], [-0.614, 4.517, 18.458], [-0.611, 7.985, 18.457], [-0.615, 1.112, 18.446]]}, "structure_relaxed_in_r2scan": {"lattice_angstrom": [[3.188, 5.194, 0.0], [-3.188, 5.194, 0.0], [1.744, -2.505, 36.789]], "species": ["Pb", "Pb", "Pb", "Pb", "Pb", "Pb", "Ga", "N", "N", "Ga", "N", "N", "Ga", "Ga", "Ga", "Ga", "N", "N", "N", "N", "Ga", "Ga", "Ga", "N", "Ga", "N", "Ga", "N", "Ga", "N", "Ga", "N", "Ga", "N", "Ga", "N", "Ga", "N", "Ga", "N", "Ga", "N", "Ga", "N", "Ga", "N", "Ga", "N", "Ga", "N", "Ga", "N", "Ga", "N", "Ga", "Ga", "N", "N", "N", "N", "Ga", "Ga", "Ga", "Ga", "N", "N", "Ga", "N", "N", "Ga", "Pb", "Pb", "Pb", "Pb", "Pb", "Pb", "Pb", "Pb", "Pb"], "cartesian_positions_angstrom": [[-0.44, 6.996, -15.552], [-0.483, 3.572, -15.609], [-0.521, 0.088, -15.609], [-1.757, 5.396, -12.943], [1.545, 3.458, -12.509], [1.556, 7.298, -12.25], [-1.593, 5.126, -10.102], [-1.592, 3.203, -10.08], [1.597, 3.302, -10.075], [1.596, 5.209, -10.024], [0.031, 0.658, -9.195], [-0.029, 5.852, -9.198], [-0.016, 7.808, -9.21], [0.02, 2.614, -9.211], [0.007, 10.383, -7.34], [-0.006, 5.189, -7.341], [-0.001, 8.433, -7.35], [0.003, 3.239, -7.35], [1.594, 5.837, -6.445], [-1.594, 5.839, -6.432], [1.595, 7.794, -6.442], [-1.594, 7.797, -6.434], [1.594, 5.196, -4.596], [1.594, 3.241, -4.596], [-1.594, 5.192, -4.592], [-1.594, 3.237, -4.6], [0.0, 2.599, -3.682], [0.0, 0.642, -3.682], [0.0, 7.792, -3.682], [0.0, 5.836, -3.682], [0.0, 0.002, -1.841], [0.0, 8.433, -1.841], [0.0, 5.196, -1.841], [0.0, 3.239, -1.841], [1.594, 2.599, -0.92], [-1.594, 5.836, -0.92], [-1.594, 2.599, -0.92], [1.594, 5.836, -0.92], [-1.594, 5.196, 0.92], [-1.594, 3.239, 0.92], [1.594, 5.196, 0.92], [1.594, 3.239, 0.92], [0.0, 7.792, 1.841], [0.0, 5.836, 1.841], [0.0, 2.599, 1.841], [0.0, 0.642, 1.841], [0.0, 5.196, 3.682], [0.0, 3.239, 3.682], [0.0, 0.002, 3.682], [0.0, 8.433, 3.682], [-1.594, 2.597, 4.593], [1.594, 5.836, 4.6], [1.595, 2.6, 4.598], [-1.594, 5.84, 4.596], [-1.592, 5.204, 6.435], [1.596, 5.2, 6.442], [-1.592, 3.246, 6.433], [1.597, 3.243, 6.446], [0.004, 0.647, 7.351], [0.001, 5.841, 7.352], [-0.004, 2.597, 7.341], [0.01, 7.791, 7.342], [0.022, 10.413, 9.212], [-0.014, 5.218, 9.214], [-0.026, 3.263, 9.196], [0.035, 8.457, 9.199], [-1.591, 7.814, 10.023], [-1.59, 5.908, 10.077], [1.598, 5.808, 10.084], [1.598, 7.732, 10.107], [1.665, 4.719, 12.255], [-1.517, 6.085, 12.512], [-1.375, 2.83, 12.946], [0.614, 2.762, 15.621], [0.567, 6.245, 15.603], [-2.646, 4.474, 15.571], [-0.662, 4.488, 18.411], [-0.661, 7.958, 18.396], [-0.668, 1.029, 18.391]]}}, {"contact_face": "(100)", "contact_strains_percent": [4.0, -4.3], "area_angstrom2": 49.7, "formula": "Ga48N48Pb24", "electron_barrier_eV": 1.22, "hole_barrier_eV": 1.93, "interface_energy_J_per_m2": 1.51, "k_mesh": [6, 4, 1], "largest_force_eV_per_angstrom": 0.041, "relaxation_settled": true, "thickest_mixed_layer_angstrom": 0.0, "contact_atoms": 24, "contact_atoms_over_3.6_angstrom_from_the_semiconductors": 16, "structure_from_the_learned_potential": {"lattice_angstrom": [[0.0, 5.194, 0.0], [-9.565, 0.0, 0.0], [3.193, -0.004, 38.433]], "species": ["Pb", "Pb", "Pb", "Pb", "Pb", "Pb", "Pb", "Pb", "Ga", "N", "Ga", "Ga", "N", "N", "N", "N", "N", "Ga", "Ga", "Ga", "Ga", "Ga", "Ga", "N", "N", "N", "N", "N", "N", "Ga", "Ga", "Ga", "Ga", "N", "Ga", "N", "Ga", "N", "Ga", "N", "Ga", "N", "Ga", "N", "Ga", "N", "Ga", "N", "Ga", "N", "Ga", "N", "Ga", "N", "Ga", "N", "Ga", "N", "Ga", "N", "Ga", "N", "Ga", "N", "Ga", "N", "Ga", "N", "Ga", "N", "Ga", "N", "Ga", "N", "Ga", "N", "Ga", "N", "Ga", "N", "Ga", "Ga", "Ga", "N", "N", "N", "N", "N", "N", "Ga", "Ga", "Ga", "Ga", "Ga", "Ga", "N", "N", "N", "N", "N", "Ga", "Ga", "N", "Ga", "Pb", "Pb", "Pb", "Pb", "Pb", "Pb", "Pb", "Pb", "Pb", "Pb", "Pb", "Pb", "Pb", "Pb", "Pb", "Pb"], "cartesian_positions_angstrom": [[-0.014, 2.423, -15.576], [-4.79, 2.47, -15.451], [-2.462, 5.059, -15.474], [-7.115, 5.059, -15.477], [-0.01, 0.1, -12.899], [-1.789, 2.656, -12.314], [-7.787, 2.651, -12.311], [-4.788, 1.887, -12.152], [-4.783, 5.141, -10.142], [-4.784, 3.212, -10.129], [-7.991, 5.178, -10.067], [-1.576, 5.177, -10.07], [-1.605, 3.258, -10.052], [-7.962, 3.259, -10.051], [-6.38, 0.632, -9.217], [-3.186, 0.633, -9.217], [-0.002, 0.657, -9.183], [-3.202, 2.593, -9.192], [-6.364, 2.592, -9.191], [-0.001, 2.606, -9.196], [-6.376, 5.179, -7.345], [-3.189, 5.179, -7.346], [-0.001, 5.186, -7.322], [-6.372, 3.227, -7.352], [-3.194, 3.227, -7.352], [-0.0, 3.235, -7.352], [-4.783, 0.636, -6.449], [-7.967, 0.639, -6.439], [-1.599, 0.639, -6.439], [-7.97, 2.596, -6.432], [-1.595, 2.597, -6.432], [-4.783, 2.594, -6.426], [-4.782, -0.001, -4.592], [-4.783, 3.238, -4.6], [-1.595, -0.001, -4.588], [-1.595, 3.238, -4.602], [-7.97, -0.002, -4.588], [-7.971, 3.238, -4.602], [-6.377, 2.599, -3.682], [-6.377, 0.642, -3.682], [-3.188, 2.599, -3.682], [-3.188, 0.642, -3.682], [0.0, 2.599, -3.682], [0.0, 0.642, -3.682], [-3.188, 0.002, -1.841], [-3.188, 3.239, -1.841], [0.0, 0.002, -1.841], [0.0, 3.239, -1.841], [-6.377, 0.002, -1.841], [-6.377, 3.239, -1.841], [-4.783, 2.599, -0.92], [-4.783, 0.642, -0.92], [-1.594, 2.599, -0.92], [-1.594, 0.642, -0.92], [-7.971, 2.599, -0.92], [-7.971, 0.642, -0.92], [-1.594, 0.002, 0.92], [-1.594, 3.239, 0.92], [-7.971, 0.002, 0.92], [-7.971, 3.239, 0.92], [-4.783, 0.002, 0.92], [-4.783, 3.239, 0.92], [-3.188, 2.599, 1.841], [-3.188, 0.642, 1.841], [0.0, 2.599, 1.841], [0.0, 0.642, 1.841], [-6.377, 2.599, 1.841], [-6.377, 0.642, 1.841], [0.0, 0.002, 3.682], [0.0, 3.239, 3.682], [-6.377, 0.002, 3.682], [-6.377, 3.239, 3.682], [-3.188, 0.002, 3.682], [-3.188, 3.239, 3.682], [-1.594, 2.598, 4.594], [-1.595, 0.643, 4.6], [-7.972, 2.598, 4.589], [-7.972, 0.644, 4.602], [-4.781, 2.598, 4.589], [-4.783, 0.643, 4.602], [-1.594, 5.197, 6.428], [-4.781, 5.2, 6.432], [-7.972, 5.2, 6.432], [-4.777, 3.243, 6.439], [-7.974, 3.243, 6.439], [-1.594, 3.24, 6.449], [-6.377, 0.647, 7.352], [-0.004, 0.639, 7.353], [-3.184, 0.639, 7.353], [-6.375, 2.599, 7.323], [0.001, 2.592, 7.347], [-3.187, 2.592, 7.348], [-6.376, 5.217, 9.197], [-0.013, 5.202, 9.192], [-3.175, 5.203, 9.192], [-6.376, 3.268, 9.181], [-9.561, 3.242, 9.218], [-3.192, 3.243, 9.218], [-4.772, 0.675, 10.052], [-7.981, 0.675, 10.052], [-7.95, 2.595, 10.071], [-4.801, 2.595, 10.072], [-1.594, 0.629, 10.128], [-1.593, 2.559, 10.146], [-1.593, 4.497, 12.154], [-4.59, 0.078, 12.315], [-8.165, 0.081, 12.318], [-6.381, 2.723, 12.887], [-3.926, 2.449, 15.484], [-8.833, 2.452, 15.488], [-1.595, 5.048, 15.46], [-6.382, 5.001, 15.576], [-1.598, 2.476, 17.93], [-8.788, 5.059, 17.901], [-6.377, 2.468, 17.862], [-3.967, 5.057, 17.898], [-1.598, 5.08, 20.509], [-8.795, 2.468, 20.541], [-6.38, 5.07, 20.579], [-3.97, 2.466, 20.544]]}, "structure_relaxed_in_r2scan": {"lattice_angstrom": [[0.0, 5.194, 0.0], [-9.565, 0.0, 0.0], [3.192, -0.052, 38.487]], "species": ["Pb", "Pb", "Pb", "Pb", "Pb", "Pb", "Pb", "Pb", "Ga", "N", "Ga", "Ga", "N", "N", "N", "N", "N", "Ga", "Ga", "Ga", "Ga", "Ga", "Ga", "N", "N", "N", "N", "N", "N", "Ga", "Ga", "Ga", "Ga", "N", "Ga", "N", "Ga", "N", "Ga", "N", "Ga", "N", "Ga", "N", "Ga", "N", "Ga", "N", "Ga", "N", "Ga", "N", "Ga", "N", "Ga", "N", "Ga", "N", "Ga", "N", "Ga", "N", "Ga", "N", "Ga", "N", "Ga", "N", "Ga", "N", "Ga", "N", "Ga", "N", "Ga", "N", "Ga", "N", "Ga", "N", "Ga", "Ga", "Ga", "N", "N", "N", "N", "N", "N", "Ga", "Ga", "Ga", "Ga", "Ga", "Ga", "N", "N", "N", "N", "N", "Ga", "Ga", "N", "Ga", "Pb", "Pb", "Pb", "Pb", "Pb", "Pb", "Pb", "Pb", "Pb", "Pb", "Pb", "Pb", "Pb", "Pb", "Pb", "Pb"], "cartesian_positions_angstrom": [[-0.007, 2.087, -15.501], [-4.787, 2.539, -15.429], [-2.615, 5.145, -15.439], [-6.959, 5.148, -15.436], [-0.003, -0.013, -12.909], [-1.74, 2.556, -12.299], [-7.826, 2.554, -12.3], [-4.781, 1.927, -12.166], [-4.783, 5.168, -10.188], [-4.783, 3.239, -10.114], [-7.984, 5.192, -10.09], [-1.582, 5.192, -10.089], [-1.603, 3.27, -10.055], [-7.963, 3.27, -10.056], [-6.38, 0.65, -9.21], [-3.185, 0.65, -9.21], [-0.0, 0.668, -9.179], [-3.206, 2.611, -9.193], [-6.359, 2.611, -9.193], [0.0, 2.62, -9.196], [-6.377, 5.193, -7.362], [-3.189, 5.194, -7.362], [-0.0, 5.197, -7.335], [-6.374, 3.241, -7.342], [-3.192, 3.241, -7.342], [0.0, 3.246, -7.342], [-4.783, 0.644, -6.445], [-7.967, 0.645, -6.435], [-1.598, 0.645, -6.435], [-7.969, 2.602, -6.436], [-1.596, 2.602, -6.436], [-4.783, 2.601, -6.432], [-4.783, 0.002, -4.602], [-4.783, 3.24, -4.593], [-1.595, 0.001, -4.597], [-1.595, 3.24, -4.595], [-7.97, 0.001, -4.597], [-7.971, 3.24, -4.595], [-6.377, 2.599, -3.682], [-6.377, 0.642, -3.682], [-3.188, 2.599, -3.682], [-3.188, 0.642, -3.682], [0.0, 2.599, -3.682], [0.0, 0.642, -3.682], [-3.188, 0.002, -1.841], [-3.188, 3.239, -1.841], [0.0, 0.002, -1.841], [0.0, 3.239, -1.841], [-6.377, 0.002, -1.841], [-6.377, 3.239, -1.841], [-4.783, 2.599, -0.92], [-4.783, 0.642, -0.92], [-1.594, 2.599, -0.92], [-1.594, 0.642, -0.92], [-7.971, 2.599, -0.92], [-7.971, 0.642, -0.92], [-1.594, 0.002, 0.92], [-1.594, 3.239, 0.92], [-7.971, 0.002, 0.92], [-7.971, 3.239, 0.92], [-4.783, 0.002, 0.92], [-4.783, 3.239, 0.92], [-3.188, 2.599, 1.841], [-3.188, 0.642, 1.841], [0.0, 2.599, 1.841], [0.0, 0.642, 1.841], [-6.377, 2.599, 1.841], [-6.377, 0.642, 1.841], [0.0, 0.002, 3.682], [0.0, 3.239, 3.682], [-6.377, 0.002, 3.682], [-6.377, 3.239, 3.682], [-3.188, 0.002, 3.682], [-3.188, 3.239, 3.682], [-1.594, 2.599, 4.602], [-1.594, 0.644, 4.592], [-7.972, 2.598, 4.597], [-7.971, 0.643, 4.594], [-4.782, 2.598, 4.597], [-4.782, 0.643, 4.594], [-1.594, 5.199, 6.432], [-4.781, 5.2, 6.436], [-7.973, 5.2, 6.436], [-4.778, 3.244, 6.434], [-7.975, 3.244, 6.434], [-1.594, 3.243, 6.444], [-6.377, 0.651, 7.341], [-0.003, 0.646, 7.342], [-3.185, 0.646, 7.342], [-6.377, 2.602, 7.334], [0.0, 2.598, 7.361], [-3.188, 2.598, 7.362], [-6.376, 5.22, 9.196], [-0.017, 5.21, 9.193], [-3.17, 5.21, 9.192], [-6.376, 3.269, 9.177], [-9.561, 3.249, 9.209], [-3.192, 3.249, 9.209], [-4.773, 0.676, 10.055], [-7.98, 0.676, 10.056], [-7.958, 2.598, 10.086], [-4.795, 2.598, 10.087], [-1.594, 0.644, 10.113], [-1.594, 2.574, 10.187], [-1.595, 4.524, 12.165], [-4.633, -0.024, 12.303], [-8.12, -0.024, 12.304], [-6.373, 2.604, 12.888], [-3.772, 2.519, 15.428], [-8.986, 2.516, 15.432], [-1.594, 5.102, 15.436], [-6.381, 4.656, 15.499], [-1.595, 2.586, 18.048], [-8.759, 5.098, 17.842], [-6.375, 2.413, 17.899], [-3.996, 5.1, 17.834], [-1.596, 5.179, 20.428], [-8.76, 2.495, 20.646], [-6.38, 4.996, 20.579], [-3.999, 2.497, 20.652]]}}], "run_times": ["structure search with the learned potential PET-MAD, 2 runs (79 to 120 atoms): 412 to 583 s each on 16 vCPUs (AMD EPYC).", "r²SCAN relaxation in our DFT code, 2 runs (79 to 120 atoms): 174 to 240 s each on 16 vCPUs (AMD EPYC, Intel Xeon).", "r²SCAN single point in our DFT code (79 atoms): 250 s on 16 vCPUs (AMD EPYC).", "r²SCAN single point in our DFT code (120 atoms): 200 s on 16 vCPUs (AMD EPYC)."]}